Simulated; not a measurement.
{"formula": "CsSc(SeO3)2", "space_group": "Pnma", "property": "relaxed structure and ground state", "method": {"name": "rev-vdW-DF2", "program": "VASP 6.6.1", "in_general": "The crystal is relaxed with density functional theory in VASP, a plane-wave PAW code, using rev-vdW-DF2, a nonlocal van der Waals functional, with spin. DFT starts from a learned potential's guess (PET-MAD or PET-OMat) where that lies near the starting structure, and from the starting structure too where the guess goes far. A few collinear magnetic orders are tried wherever a moment survives, and the relaxation keeps the starting symmetry unless such an order lowers it. All this is at 0 K, for perfectly ordered crystals, without zero-point energy, spin–orbit coupling or a Hubbard U. VASP gives the energies, forces and stresses, and our own optimiser moves the atoms and the cell, with the stress corrected for the finite cutoff."}, "structure": {"cell": {"a": 17.562, "b": 5.658, "c": 6.901}, "sites": [["Cs", "4c", 0.1078, 0.25, 0.1342], ["Sc", "4c", 0.3713, 0.25, 0.1588], ["Se", "4c", 0.0302, 0.25, 0.6117], ["Se", "4c", 0.2514, 0.25, 0.6063], ["O", "4c", 0.3197, 0.25, 0.4276], ["O", "4c", 0.4318, 0.25, 0.8868], ["O", "8d", 0.0499, 0.0115, 0.7605], ["O", "8d", 0.1962, 0.0143, 0.5338]], "relaxed_in": "rev-vdW-DF2", "starting_structure": "a measured one from the Crystallography Open Database", "before_relaxation": {"space_group": "Pnma", "cell": {"a": 17.48, "b": 5.604, "c": 6.992}, "sites": [["Cs", "4c", 0.1062, 0.25, 0.1306], ["Sc", "4c", 0.3698, 0.25, 0.1471], ["Se", "4c", 0.0311, 0.25, 0.6101], ["Se", "4c", 0.2518, 0.25, 0.5848], ["O", "4c", 0.3151, 0.25, 0.407], ["O", "4c", 0.4344, 0.25, 0.8851], ["O", "8d", 0.0524, 0.0128, 0.7529], ["O", "8d", 0.1965, 0.0184, 0.5241]]}}, "values": {"volume_Å3_per_atom": 17.14, "density_g_per_cm3": 4.18, "formation_energy_eV_per_atom": -1.856, "band_gap_eV": 4.21, "least_direct_gap_eV": 4.21, "magnetic_order": "none"}, "measured": ["Measured at 298 K: a = 17.480 Å, b = 5.604 Å and c = 6.992 Å (Song and Ok, Inorganic Chemistry, 2015; COD 4342921). The relaxed volume is 0.1% larger. In the measured cell, the relaxed fractional coordinates put every atom within 0.17 Å of its measured place. One Se atom's 3 nearest O in the measured crystal lie at a mean of 1.67 Å, and in the relaxed one the same atoms lie at a mean of 1.72 Å. Either the calculation or the measurement may be at fault, since published coordinates are often much less sure than the cell."], "notes_on_the_results": {"notes": ["Relaxed CsSc(SeO₃)₂: space group Pnma, 40 atoms in the primitive cell, 17.14 Å³ per atom, 4.18 g/cm³", "Neighbours: Cs has 12 O at 3.08 to 3.82 Å and 4 Se (1 at 3.57, 2 at 3.76 and 1 at 3.85 Å) [3 more Se at 4.12 Å]. Sc has 6 O at 2.06 to 2.16 Å [ScO₆ octahedron, angles 85 to 97°]. Se1 has 3 O at 1.73 Å and 1 Cs at 3.57 Å. Se2 has 3 O at 1.72 Å and 2 Cs at 3.76 Å. O1, O2 and O3 have 1 Se at 1.72 to 1.73 Å, 1 Sc at 2.06 to 2.16 Å (Se–O–Sc 118 to 162°) and 2 Cs at 3.08 to 3.41 Å. O4 has 1 Se at 1.72 Å, 1 Sc at 2.09 Å (Se–O–Sc 139°) and 2 Cs at 3.43 and 3.82 Å.", "Formation energy: −1.856 eV per atom, from bcc Cs (space group Im-3m), hcp Sc (space group P6_3/mmc), trigonal Se (space group P3_121) and O₂ molecules.", "Magnetism: no moments survive from a start with parallel spins.", "Band gap (rev-vdW-DF2): 4.21 eV, direct, at Γ. The conduction bands are as low at the zone-boundary point k = (0, 0.5, 0.5), to within 0.01 eV. Here k is in the reciprocal axes of the conventional cell."]}, "run_times": {"this_calculation": ["The learned potential PET-MAD, first guess at the structure, which DFT may not use (40 atoms): 14 s on 4 vCPUs (AMD EPYC).", "VASP, rev-vdW-DF2 single point, 2 runs (40 atoms): 3.9 min (8 k-points, spin-polarised, light settings) and 9.6 min (40 k-points) on 32 vCPUs (AMD EPYC).", "The learned potential PET-OMat, finite-difference Hessian to precondition DFT's relaxation (40 atoms): 14 s on 4 vCPUs (AMD EPYC).", "VASP, rev-vdW-DF2 relaxation (40 atoms, 8 k-points, 4 steps): 10 min on 32 vCPUs (AMD EPYC).", "VASP, rev-vdW-DF2 single point with band energies (40 atoms, 16 k-points, bands at 72 k-points): 18 min on 32 vCPUs (AMD EPYC).", "Together these used 22 vCPU-hours."]}}